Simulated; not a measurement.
{"formula": "SrLa4N5", "space_group": "Immm", "property": "magnetic ground state among collinear orders", "method": {"name": "r²SCAN", "program": "dft", "known_error": "On metals with no moment on V to Ni or in an f shell in our tests, it told rightly whether a magnet has a net moment or is an antiferromagnet in 4 of 7, gave moments to 7 of 18 that have no magnetic order, and made weak magnets' moments several times too large. Its competing phases and elements may have used any of our builds. Put on one zero, their energies agreed within 0.13 meV per atom in nine of ten, but about one magnetic run in fifty ended in another state."}, "notes": ["The moments are spins alone, and a site's is that within a sphere whose radius is about 0.4 of its atom's shortest bond.", "A label such as N1 counts that element's sites, in the structure's order."], "caution": "Some of these results are doubtful; see the notes after them.", "structure": {"cell": {"a": 3.728, "b": 5.343, "c": 18.648}, "sites": [["Sr", "2a", 0, 0, 0], ["La", "4i", 0, 0, 0.1979], ["La", "4i", 0, 0, 0.4007], ["N", "2d", 0.5, 0, 0.5], ["N", "4j", 0.5, 0, 0.1115], ["N", "4j", 0.5, 0, 0.3068]], "relaxed_in": "r²SCAN", "starting_structure": "a calculated one from the Alexandria database"}, "values": {"magnetic_order": "ferromagnetic", "kind_of_order_is_decided_in_this_method": false, "net_moment_μB_per_formula_unit": 0.97, "magnetisation_T": 0.061, "site_moments_μB": {"N1": 0.29, "N2": 0.11, "N3": 0.21}, "spin_polarisation_at_fermi_level_percent": -85, "list_of_orders": [{"order": "spins opposed in none of the N1–N3 pairs at 3.60 Å, half of the N3–N3 pairs at 3.89 Å and all of the N1–N1 pairs at 5.34 Å", "energy_meV_per_magnetic_atom": -1.6}, {"order": "parallel spins", "energy_meV_per_magnetic_atom": 0}, {"order": "spins opposed in all of the N1–N3 pairs at 3.60 Å, half of the N3–N3 pairs at 3.89 Å and none of the N1–N1 pairs at 5.34 Å", "energy_meV_per_magnetic_atom": 0.6}]}, "ground_state": {"method": "r²SCAN", "program": "dft", "energy_above_hull_meV_per_atom": 61}, "notes_on_the_results": {"notes": ["By their coarse meshes of k-points, the list's energies can be several meV off.", "The polarisation is averaged over about 0.1 eV, and is negative since it favours the minority spin.", "The magnetic order is undecided, since the lowest states are too close to rank with confidence. One of them has opposed spins and no net moment, and the values are for another. DFT often gives a metal weak moments that the real one lacks, so this one's may not be real.", "No state is clearly lower than this one, of those found from 11 collinear starts. The list's distances and energies, per magnetic atom, are from rougher runs with fewer k-points, on the structure relaxed from parallel spins. With the full k-points, and relaxed only where that promised a gain, the best other state lies 0.2 meV per magnetic atom lower. That is so slight that parallel spins are shown by convention. The list leaves out further states, from +0.7 up. The atoms that count as magnetic here are 3/5 of the N.", "The majority spin has a gap of 1.10 eV, with the Fermi level within 0.05 eV of its lower edge."]}}